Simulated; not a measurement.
{"property": "hyperfine couplings of a paramagnetic defect, as ESR and ENDOR would see them", "host": "wurtzite GaN", "formula": "GaN", "defect": "O on a site of N next to a vacancy of Ga", "symbol": "O_N–v_Ga", "charge": -1, "spin_S": "1/2", "method": "Every coupling is calculated by DFT, and not measured, in the plane-wave PAW program VASP 6.6.1 (a patched build), with the tensors as in Szász, Hornos, Marsman and Gali (Phys. Rev. B 88, 075202). Each is under its method's name: the screened hybrid HSE06; DD-PBE0, an unscreened hybrid with a share of 1/ε∞ = 0.184 of exact exchange (with ε∞ from r²SCAN in our DFT code); the meta-GGA r²SCAN; or the GGA PBEsol. With less exact exchange a trapped carrier tends to spread further. The cell has 156 sites, on r²SCAN's lattice from our DFT code, with the Γ point alone, a cutoff of 405 eV and the PAW files Ga_d_GW, N and O. The starting structure and the spin came from an earlier search over sites, shapes and spins, in r²SCAN and HSE06 in our DFT code. HSE06 relaxed it at that spin, aiming at forces under 0.05 eV/Å. Each method was then made self-consistent at that one structure and spin, from HSE06's orbitals. To show the one k-point's error, which is probably smaller in the hybrids, PBEsol was also run on a 2×2×2 Monkhorst–Pack mesh. The contact term includes VASP's perturbative term for the core's polarisation at N and O, which VASP finds with a GGA's potential in every method. It leaves out the frozen core's polarisation at Ga. The calculation is scalar-relativistic, with no spin–orbit coupling, and so has no g shift and no orbital term. It has no vibrations either. Nuclear spins, moments and abundances are from EasySpin's table, after Stone (IAEA INDC(NDS)-0658 and 0650).", "lab_check": "For nuclei other than transition-metal guests' own, the method passed its check against 73 measured couplings of 45 centres: HSE06's median error in a coupling's size was 7%, with 65 within 30%. DD-PBE0's was 7%, r²SCAN's 10% and PBEsol's 19%. HSE06's median error in 16 measured quadrupole couplings' sizes was 8%, and 58 of 71 centres had the point group of their source's model. Signs weren't checked, and many of the measured values were read from abstracts or from others' tables. Another 8 measured centres have no finished calculation.", "known_error": "In tests in HSE06 on a few centres, the largest coupling of the atom with the most spin changed by up to 7% in a cell twice as large (5 centres, in SiC, AlN, Si₃N₄ and HfO₂), by up to 3% with a higher cutoff and finer grids (9 centres), and by under 1% when relaxed further (10). In the first two of those tests, weaker couplings changed by up to 11% and 6%. All of those were at the Γ point. For five more centres in smaller cells of InGaZnO₄, In₂O₃ and ZnO, three of them at a mean-value point, the higher cutoff and finer grids changed none by over 4%. In narrower gaps the spin reaches further, and the errors are larger: for Se⁺ in Si, in PBEsol, 512 sites on a mesh changed the nearest Si's coupling by about 20%, and a weaker one by over a factor of two. Each PAW file was tested on a few small radicals or free ions, against all-electron X2C in PySCF in the same functional, with the coupling's operator by our own code. Each isotope below has VASP's error in a for the worst test with s-like spin, and for the worst with pure p or d spin, whose a comes from polarisation alone, where there was such a test. Those errors are percentages of the all-electron HSE06 value, and a positive one lies on the side away from zero. With p or d spin, much of r²SCAN's and PBEsol's difference from HSE06 in a is this error in the core's treatment, so b and the atoms' spins compare the functionals more fairly. The field gradients weren't tested in that way. Quadrupole couplings of B, Zn, Ga, Ge and In may be somewhat off. Searching 61 defects again, with three times the random moves, found a lower state at 7 of their 183 stable charges (4%).", "definitions": "Couplings are for H = S·A·I, with the state's whole spin S, and include the sign of the isotope's magnetic moment. The isotropic part a is the contact term. The axial part b is half of the dipolar principal value of largest size, so an axial tensor has a + 2b along its axis and a − b across it. At g = 2, 28.0 MHz splits a line by 1 mT. Vzz is the electric field gradient's principal value of largest size, and η is |Vxx − Vyy|/|Vzz|. In the methods other than HSE06, b and Vzz are from the principal values whose axes lie nearest to HSE06's. An atom's spin is the net spin, in electrons, of all the space that is nearer to it than to any other atom, so a vacancy's is shared among its neighbours. The parts by angular momentum are those within its PAW sphere, which misses much of a diffuse orbital and can take in some of a neighbour's. Places are in Å from the defect's middle. They and the axes are in the Cartesian frame of the primitive cell below. A small v is a vacancy.", "structure_in_HSE06": {"in_words": "One O lies on a 4-fold site of N, with 3 Ga at 1.89 to 1.90 Å. A 4-fold site of Ga is empty, 2.23 Å from the O.", "atoms_as_element_x_y_z_spin": ["O -0.91 -0.53 -0.37 0.00", "Ga -0.70 -2.26 0.38 0.00", "Ga -2.29 0.54 0.37 0.00", "Ga -0.69 -0.39 -2.25 0.00", "N 0.92 2.49 -0.32 0.03", "N 0.92 0.51 2.45 0.03", "N 2.72 -0.51 -0.35 0.85"]}, "spin_on_all_atoms_by_element": {"HSE06": {"Ga": -0.01, "N": 1.01, "O": 0.0}, "DD-PBE0": {"Ga": -0.01, "N": 1.01, "O": 0.0}, "r²SCAN": {"Ga": -0.02, "N": 1.02, "O": 0.0}, "PBEsol": {"Ga": 0.01, "N": 0.99, "O": 0.0}, "PBEsol on the mesh": {"Ga": 0.01, "N": 0.99, "O": 0.0}}, "isotopes": {"¹⁷O": {"I": "5/2", "γ/2π_MHz/T": -5.774, "Q_barn": -0.0256, "natural_abundance_percent": 0.038, "tests_on_radicals": {"with s-like spin": {"all_electron_a_in_HSE06_MHz": -275, "VASP's_error_percent": {"HSE06": 3, "r²SCAN": 15, "PBEsol": 6}}, "with pure p spin": {"all_electron_a_in_HSE06_MHz": -58.8, "VASP's_error_percent": {"HSE06": 5, "r²SCAN": 69, "PBEsol": 19}}, "VASP's_error_in_b_in_HSE06_percent": 2}}, "¹⁴N": {"I": "1", "γ/2π_MHz/T": 3.078, "Q_barn": 0.02044, "natural_abundance_percent": 99.632, "tests_on_radicals": {"with s-like spin": {"all_electron_a_in_HSE06_MHz": 127, "VASP's_error_percent": {"HSE06": 2, "r²SCAN": 13, "PBEsol": 5}}, "with pure p spin": {"all_electron_a_in_HSE06_MHz": 26.2, "VASP's_error_percent": {"HSE06": 6, "r²SCAN": 67, "PBEsol": 22}}, "VASP's_error_in_b_in_HSE06_percent": 3}}, "⁶⁹Ga": {"I": "3/2", "γ/2π_MHz/T": 10.248, "Q_barn": 0.171, "natural_abundance_percent": 60.108, "tests_on_radicals": {"with s-like spin": {"all_electron_a_in_HSE06_MHz": 1783, "VASP's_error_percent": {"HSE06": -1, "r²SCAN": -3, "PBEsol": 0}}, "with pure p spin": {"all_electron_a_in_HSE06_MHz": -310, "VASP's_error_percent": {"HSE06": 22, "r²SCAN": 31, "PBEsol": 5}}, "VASP's_error_in_b_in_HSE06_percent": -2}}}, "about_the_shells": "No symmetry was imposed on the runs. The approximate point group has those of the crystal's operations that keep the nearby atoms within 0.07 Å (0.2 Å in a flexible network, if its bonds match), and the main spins and their couplings within 15%, in HSE06 or on a mesh if one was run. Spins and tensors are averaged over it, since the supercell and its k-point often have less symmetry than the defect. Where they split like nuclei by more than that, the group found is too low. A shell is the nuclei of one element that lie about as far from the defect's middle and whose principal values match within about 5% of the largest, by symmetry or by chance. Its values are their mean, and its place, neighbours and axis are those of one of them. Only the defect's own atoms, those with the most spin and the most strongly coupled are given, and none that lies nearly as close to the defect's image in the next cell. The values are for one frozen structure, whose spin can be gathered on fewer atoms than ESR finds. A real centre that hops or tunnels between like distortions shows their average, and one on another of the host's sites may differ.", "approximate_point_group": "C1", "shells": [{"nucleus": "¹⁷O", "count": 1, "role": "the defect's own", "place_Å": "-0.91 -0.53 -0.37", "from_the_nearest_atom_with_the_most_spin_Å": 3.63, "neighbours": "3 Ga at 1.89 to 1.90 Å", "spin_on_each_atom": {"HSE06": 0.001, "DD-PBE0": 0.001, "r²SCAN": 0.001, "PBEsol": 0.001, "PBEsol on the mesh": 0.001}, "spin_in_its_sphere_in_HSE06": {"p": 0.001}, "isotropic_a_MHz": {"HSE06": 0.38, "DD-PBE0": 0.57, "r²SCAN": 0.73, "PBEsol": 0.8, "PBEsol on the mesh": 1.07}, "core's_part_of_a_in_HSE06_MHz": 0.16, "axial_b_MHz": {"HSE06": -0.39, "DD-PBE0": -0.37, "r²SCAN": -0.34, "PBEsol": -0.23, "PBEsol on the mesh": -0.18}, "principal_values_in_HSE06_MHz": [0.77, 0.77, -0.4], "axis_of_b_in_HSE06": "1.00 -0.08 0.01", "quadrupole_coupling_eQVzz/h_MHz": {"HSE06": 5.99, "DD-PBE0": 5.99, "r²SCAN": 5.84, "PBEsol": 5.95, "PBEsol on the mesh": 5.95}, "η_in_HSE06": 0.04}, {"nucleus": "¹⁴N", "count": 1, "role": "the one with the most spin in HSE06", "place_Å": "2.72 -0.51 -0.35", "neighbours": "3 Ga at 1.92 to 1.93 Å", "spin_on_each_atom": {"HSE06": 0.849, "DD-PBE0": 0.814, "r²SCAN": 0.777, "PBEsol": 0.605, "PBEsol on the mesh": 0.601}, "spin_in_its_sphere_in_HSE06": {"s": 0.024, "p": 0.54}, "isotropic_a_MHz": {"HSE06": 37.2, "DD-PBE0": 33.9, "r²SCAN": 58.9, "PBEsol": 22.9, "PBEsol on the mesh": 22.7}, "core's_part_of_a_in_HSE06_MHz": -39.2, "axial_b_MHz": {"HSE06": 38.5, "DD-PBE0": 37.3, "r²SCAN": 36.0, "PBEsol": 27.4, "PBEsol on the mesh": 27.2}, "principal_values_in_HSE06_MHz": [114, -1.34, -1.29], "axis_of_b_in_HSE06": "0.81 -0.49 -0.33", "quadrupole_coupling_eQVzz/h_MHz": {"HSE06": 4.16, "DD-PBE0": 3.9, "r²SCAN": 3.54, "PBEsol": 2.08, "PBEsol on the mesh": 2.02}, "η_in_HSE06": 0.04}, {"nucleus": "⁶⁹Ga", "count": 1, "place_Å": "2.49 -2.26 0.41", "from_the_nearest_atom_with_the_most_spin_Å": 1.92, "neighbours": "4 N at 1.92 to 1.95 Å", "spin_on_each_atom": {"HSE06": -0.004, "DD-PBE0": -0.004, "r²SCAN": -0.006, "PBEsol": -0.001, "PBEsol on the mesh": -0.001}, "spin_in_its_sphere_in_HSE06": {"s": -0.006, "p": -0.011, "d": 0.009}, "isotropic_a_MHz": {"HSE06": -104, "DD-PBE0": -99.0, "r²SCAN": -104, "PBEsol": -78.5, "PBEsol on the mesh": -75.5}, "axial_b_MHz": {"HSE06": 1.05, "DD-PBE0": 0.91, "r²SCAN": 0.87, "PBEsol": 0.59, "PBEsol on the mesh": 0.97}, "principal_values_in_HSE06_MHz": [-106, -105, -102], "axis_of_b_in_HSE06": "0.77 0.30 -0.56", "quadrupole_coupling_eQVzz/h_MHz": {"HSE06": 11.1, "DD-PBE0": 11.0, "r²SCAN": 10.6, "PBEsol": 10.3, "PBEsol on the mesh": 10.3}, "η_in_HSE06": 0.47}, {"nucleus": "⁶⁹Ga", "count": 1, "place_Å": "4.12 0.57 0.40", "from_the_nearest_atom_with_the_most_spin_Å": 1.92, "neighbours": "4 N at 1.92 to 1.96 Å", "spin_on_each_atom": {"HSE06": -0.005, "DD-PBE0": -0.005, "r²SCAN": -0.007, "PBEsol": -0.003, "PBEsol on the mesh": -0.003}, "spin_in_its_sphere_in_HSE06": {"s": -0.006, "p": -0.012, "d": 0.009}, "isotropic_a_MHz": {"HSE06": -101, "DD-PBE0": -96.0, "r²SCAN": -100, "PBEsol": -76.3, "PBEsol on the mesh": -74.0}, "axial_b_MHz": {"HSE06": 0.94, "DD-PBE0": 0.85, "r²SCAN": 1.09, "PBEsol": 1.31, "PBEsol on the mesh": 1.18}, "principal_values_in_HSE06_MHz": [-102, -102, -99.3], "axis_of_b_in_HSE06": "-0.49 0.72 0.50", "quadrupole_coupling_eQVzz/h_MHz": {"HSE06": 13.9, "DD-PBE0": 13.8, "r²SCAN": 13.4, "PBEsol": 12.9, "PBEsol on the mesh": 12.8}, "η_in_HSE06": 0.21}, {"nucleus": "⁶⁹Ga", "count": 1, "place_Å": "2.49 -0.38 -2.27", "from_the_nearest_atom_with_the_most_spin_Å": 1.93, "neighbours": "4 N at 1.92 to 1.95 Å", "spin_on_each_atom": {"HSE06": -0.002, "DD-PBE0": -0.002, "r²SCAN": -0.004, "PBEsol": 0.001, "PBEsol on the mesh": 0.001}, "spin_in_its_sphere_in_HSE06": {"s": -0.005, "p": -0.011, "d": 0.01}, "isotropic_a_MHz": {"HSE06": -96.8, "DD-PBE0": -91.8, "r²SCAN": -97.2, "PBEsol": -72.1, "PBEsol on the mesh": -70.9}, "axial_b_MHz": {"HSE06": 3.45, "DD-PBE0": 3.39, "r²SCAN": 3.21, "PBEsol": 3.15, "PBEsol on the mesh": 3.11}, "principal_values_in_HSE06_MHz": [-102, -98.4, -89.9], "axis_of_b_in_HSE06": "0.72 -0.41 0.55", "quadrupole_coupling_eQVzz/h_MHz": {"HSE06": -10.4, "DD-PBE0": -10.3, "r²SCAN": -10.0, "PBEsol": -10.2, "PBEsol on the mesh": -10.2}, "η_in_HSE06": 0.88}, {"nucleus": "¹⁴N", "count": 1, "place_Å": "4.09 -3.16 -0.27", "from_the_nearest_atom_with_the_most_spin_Å": 2.98, "neighbours": "4 Ga at 1.95 to 1.96 Å", "spin_on_each_atom": {"HSE06": 0.036, "DD-PBE0": 0.038, "r²SCAN": 0.04, "PBEsol": 0.042, "PBEsol on the mesh": 0.039}, "spin_in_its_sphere_in_HSE06": {"s": 0.002, "p": 0.027}, "isotropic_a_MHz": {"HSE06": 4.29, "DD-PBE0": 3.83, "r²SCAN": 4.47, "PBEsol": 2.49, "PBEsol on the mesh": 3.43}, "core's_part_of_a_in_HSE06_MHz": -2.0, "axial_b_MHz": {"HSE06": 2.11, "DD-PBE0": 2.22, "r²SCAN": 2.32, "PBEsol": 2.28, "PBEsol on the mesh": 2.08}, "principal_values_in_HSE06_MHz": [8.52, 2.19, 2.18], "axis_of_b_in_HSE06": "-0.58 0.81 0.07", "quadrupole_coupling_eQVzz/h_MHz": {"HSE06": 0.08, "DD-PBE0": 0.09, "r²SCAN": 0.09, "PBEsol": 0.09, "PBEsol on the mesh": 0.07}}, {"nucleus": "¹⁴N", "count": 1, "place_Å": "5.69 -0.38 -0.27", "from_the_nearest_atom_with_the_most_spin_Å": 2.97, "neighbours": "4 Ga at 1.94 to 1.96 Å", "spin_on_each_atom": {"HSE06": 0.034, "DD-PBE0": 0.036, "r²SCAN": 0.036, "PBEsol": 0.036, "PBEsol on the mesh": 0.035}, "spin_in_its_sphere_in_HSE06": {"s": 0.002, "p": 0.025}, "isotropic_a_MHz": {"HSE06": 4.48, "DD-PBE0": 4.08, "r²SCAN": 4.61, "PBEsol": 2.85, "PBEsol on the mesh": 3.2}, "core's_part_of_a_in_HSE06_MHz": -1.85, "axial_b_MHz": {"HSE06": 1.98, "DD-PBE0": 2.05, "r²SCAN": 2.1, "PBEsol": 1.96, "PBEsol on the mesh": 1.88}, "principal_values_in_HSE06_MHz": [8.44, 2.51, 2.5], "axis_of_b_in_HSE06": "0.99 -0.12 -0.05", "quadrupole_coupling_eQVzz/h_MHz": {"HSE06": -0.06, "DD-PBE0": -0.07, "r²SCAN": -0.08, "PBEsol": -0.13, "PBEsol on the mesh": -0.12}}, {"nucleus": "⁶⁹Ga", "count": 1, "place_Å": "5.68 -2.23 0.37", "from_the_nearest_atom_with_the_most_spin_Å": 3.49, "neighbours": "4 N at 1.95 to 1.96 Å", "spin_on_each_atom": {"HSE06": -0.002, "DD-PBE0": -0.001, "r²SCAN": -0.002, "PBEsol": -0.001, "PBEsol on the mesh": -0.001}, "spin_in_its_sphere_in_HSE06": {"p": -0.001}, "isotropic_a_MHz": {"HSE06": -7.32, "DD-PBE0": -7.49, "r²SCAN": -8.77, "PBEsol": -8.63, "PBEsol on the mesh": -8.31}, "axial_b_MHz": {"HSE06": 0.47, "DD-PBE0": 0.46, "r²SCAN": 0.49, "PBEsol": 0.42, "PBEsol on the mesh": 0.4}, "principal_values_in_HSE06_MHz": [-7.96, -7.61, -6.38], "axis_of_b_in_HSE06": "0.85 -0.48 0.21", "quadrupole_coupling_eQVzz/h_MHz": {"HSE06": 2.23, "DD-PBE0": 2.21, "r²SCAN": 2.27, "PBEsol": 2.24, "PBEsol on the mesh": 2.39}, "η_in_HSE06": 0.54}], "agreement_between_methods": {"about": "Each is against HSE06. The overlap is 1 − Σ|s − s′|/Σ(|s| + |s′|) over all atoms, and is 1 where their spins are the same. The counts and the mean are over the shells above that have a principal value of 5 MHz or more in HSE06, and the mean is of the changes' sizes, in the principal value whose axis lies nearest to that of HSE06's largest.", "DD-PBE0": {"overlap_of_the_atoms'_spins": 0.97, "shells_with_the_same_sign_of_a": "7 of 7", "same_strongest_shell": true, "mean_change_in_the_largest_principal_value_percent": 4}, "r²SCAN": {"overlap_of_the_atoms'_spins": 0.92, "shells_with_the_same_sign_of_a": "7 of 7", "same_strongest_shell": true, "mean_change_in_the_largest_principal_value_percent": 7}, "PBEsol": {"overlap_of_the_atoms'_spins": 0.76, "shells_with_the_same_sign_of_a": "7 of 7", "same_strongest_shell": false, "mean_change_in_the_largest_principal_value_percent": 22}}, "host_crystal": {"space_group": "P6_3mc", "primitive_cell_Å": ["3.1839 0.0000 0.0000", "-1.5920 2.7574 0.0000", "0.0000 0.0000 5.1846"], "supercell_matrix": [[3, -1, 1], [-2, -3, 2], [1, -2, -2]], "nearest_image_Å": 12.6}, "run_times": ["a rough start in PBEsol or PBEsol+U, an HSE06 relaxation, and the couplings in HSE06 and then in the three other methods, and in PBEsol on a mesh, in VASP (155 atoms): 4,888 s on 32 vCPUs (AMD EPYC)."]}